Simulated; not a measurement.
{"film": "amorphous In–Ga–Zn oxide (In:Ga:Zn = 1:2:1)", "defect": "a proton", "series": "Protons in whole cells of amorphous In–Ga–Zn oxides, from film to film", "method": "Plane-wave PAW DFT in our DFT code, at the one k-point (¼, ¼, ¼) and at the film's own fixed lattice. r²SCAN found the structures, with the middle of a smooth cutoff at 330 eV in the searches and then at 540 eV. HSE06, DD-PBE0 and HISS are single points at those structures, at 510 eV. DD-PBE0 has 1/ε∞ = 0.287 of exact exchange, by the film's calculated ε∞, and HISS is a double range-separated hybrid. An even number of electrons was relaxed without spin, and then tested for a lower magnetic state in r²SCAN, but not in the hybrids. \"HSE06, relaxed\" has each structure converged again in HSE06. The search alone was at the k-point (½, ½, ½). A site is named by the metals about its O in the perfect film. The proton was relaxed from three starts on every O, and from more on the lower ones, with no anneal of the film. The hydride was relaxed in holes throughout the cell, and again about the lowest. A minimum or a hop wasn't kept if its atoms that move over 0.5 Å are 20 or more, and form a chain across the cell, and so join their own images. A glass can relax for good when it's disturbed. So at low or limiting minima the defect was undone and the film relaxed, and any gain of over 0.05 eV was added back there, and at each minimum that is nearer to that film than to the first. That test can miss a gain, so a low site may still owe some of its depth to one. It can also find a gain that a form hadn't taken, which puts that form too high. H⁻ was also searched at a few single sites of the same cell, at (¼, ¼, ¼) and with its hops. The lowest of those forms count too where, after tests for a chain and for a gain, they lie clearly under the others in r²SCAN or in a hybrid's single point. At −1, H was also searched throughout the cell as a hydroxyl beside two electrons that metals trap, mostly by drawing two metals together as the O between them made way. That search was at (¼, ¼, ¼), and passed over any form whose undoing left the glass itself lower. Each such form has its own correction for images. It had no hops, so how fast it arises is unknown. Hops between those minima were then tried in rounds, the likeliest to carry the flow first, by nudged elastic bands or from guessed saddles, and each saddle was converged and relaxed down both sides. It gets the lesser of their gains, and lies no lower than either. A converged elastic band also joins its own ends, at its top, and a low one that failed to was run longer, with twice the images. A band can step over a narrow saddle or a gain, or pass through a minimum or a hop that spans the cell, and so may join its ends too low. The search paired only minima whose O lie within 3.5 Å in the perfect film, and tried at most two hops between two O. But the film can shift two O together, so a last stage also allowed pairs whose O lie further apart, and any hop that was guessed to be low. It tried those that were likely to lower the way across, in up to six rounds. The long-range barrier is the top of the lowest way that was found from a site to its own periodic image, over the cell's lowest site, without the zero-point energy. The diffusivity D is that of one defect in equilibrium on the whole periodic network, as the mean of three axes. The search aims at the lowest way in any direction, so D is often that of one channel, which repeats from cell to cell. Rates are from harmonic transition-state theory with quantum modes and no thermal expansion, times Skodje and Truhlar's tunnelling factor for a parabolic barrier. A prefactor is one saddle's rate divided by exp(−barrier/kT), so it includes the zero-point energy, which the barrier leaves out. Every method's rate has r²SCAN's prefactor, in which any other mode within 15 cm⁻¹ of zero counts as 15. The modes are the whole cell's, at the search's settings. A site's share of the time includes its vibrations' free energy, and a rate from the lowest site counts only for that site's share. Only the sites and saddles that matter most were converged at 540 eV, and have their own hybrids and modes. The rest keep the search's energies, moved as those moved on average, though a hybrid can reorder them by a few tenths of an eV. A linear fit of ours, of the hybrids' energies to interatomic distances, then picked any further minima of charge +1 that a hybrid might put under the lowest, and up to three of those were converged too. One was passed over if it lay in another relaxed film, or if its own or a neighbour's undoing showed a gain in r²SCAN, or by that fit one of over half its depth in a hybrid. No value is the fit's. It also picked saddles to converge, where their assumed heights made a hybrid's way across seem too low or too high. A step's free energy is never taken as lower than that of either end. Where unconverged minima more than halved D in that way, the weightiest were converged too. A missed hop would make D too low, and a missed deeper site too high. A real film also has rarer and deeper sites than one cell, and other defects that trap, so fewer defects should move more slowly there. A formation energy has the Fermi level at the same method's conduction edge, with the atoms at rest, counts O from ½O₂ and H from ½H₂, and has Kumagai and Oba's correction for a charge's images, as the mean over the cell's converged structures at that charge. The level is the Fermi level at which the lowest forms that were found at the two charges tie, wherever they lie in the cell. It's counted from that edge, so one in the gap is negative. D at the edge is for the Fermi level at the conduction edge, if the proton freely becomes the cell's lowest hydride or, where that was searched, its lowest hydroxyl beside two trapped electrons, which are assumed not to move. It counts H's own three modes in each. A hydride can in fact hop, which may raise it by several decades where the (+1/−1) level is in the gap, while a lower form at −1 would lower it. In, Ga and Zn count as bonded to O within 2.65, 2.35 and 2.5 Å, and to H within 2.45, 2.2 and 2.25. A bond to O is broken or made if it passes that by 0.15 Å on both sides.", "film's_making": "The film is modelled by 8 cubic, periodic and stoichiometric cells of 171 atoms, with no surface and no hydrogen of their own. A learned potential cooled each from a melt, at 10 K/ps from 1,900 to 700 K, at no pressure. r²SCAN relaxed the cells to zero pressure, though a cube keeps a shear stress of about 1 GPa, and aged them: it put a vacancy (neutral, and +2) or a proton at each O, or a hydride beside each metal atom, relaxed, undid that and relaxed again, and kept any form that was over 0.04 eV lower with no O–O or metal–metal bond. A wider search can still find lower ones. A sputtered or ALD film isn't made so, and its structure may differ.", "known_errors": "In six cells of different compositions, r²SCAN's search went on with more starts at every O and about 70% more hops, but within its limits on which minima it pairs. That moved the barrier by at most 0.04 eV (3%), and D at 300 °C by at most 0.4 of a decade. An anneal by a learned potential, of 32 ps at up to 900 K, then led to a deeper site in two, by 0.12 and 0.18 eV (9 and 15% of the barrier, and about a decade in D), or in all six, by up to 0.5, if changes that span the cell count. In 14 cells the lowest site and the two weightiest saddles were converged again in a cell eight times as large, in r²SCAN at the lower cutoff and with no new search. The heights of 27 saddles moved by 0.12 eV (root mean square; 9% of the mean barrier), and by up to 0.3, while 1 didn't converge. None of those cells was of lowered density. Some of a site's depth in a hybrid may be a gain of the film's that r²SCAN lacks. The remaining tests were of single hops in such films. At the full cutoff and with opposite finite differences, 12 hops' r²SCAN prefactors moved by 0.08 of a decade (root mean square; 20%), but the harmonic approximation itself wasn't tested. At the same structures, 31 r²SCAN barriers differed in VASP by 0.05 eV (root mean square; 6%). Against the RPA at the same structures, 36 barriers of defects with H were on average 12% lower in r²SCAN, and 7 to 8% in HSE06 and DD-PBE0, while HISS's scattered by 12%. For 24 of bare vacancies, the root mean square difference was 5% in HSE06 and DD-PBE0, 10% in r²SCAN and 14% in HISS.", "lab_check": "For H⁺ in crystalline In₂O₃, HSE06's diffusivity at 450 °C was 6 times the measured one, within our bar of 30 times, but its activation energy was 44% (0.21 eV) too high, which misses our bar of 25%. In amorphous InGaZnO₄, HSE06's diffusivity (a geometric mean of eight cells) was off from four measured ones by a factor of 12 (from the logarithms' root mean square), within the bar of 30, being about 12 times too low at 100 °C and 19 times too high at 400. Its activation energy was 54% (0.44 eV) over the slope through those four, which misses the bar of 25%, and the other methods' were 46 to 68% over. The search was widened after the first comparison, in which HSE06 had a factor of 14 and 61%. The four are from one study, by way of a later paper's figure, of films rich in H whose ratio we took to be 1:1:1, and don't lie on one line: deuterium's slope up to 200 °C is 0.89 eV, and H's from 300 °C is 1.29. In crystalline ZnO, where we set no bar as measured slopes disagree, HSE06's diffusivity at 300 °C was about 85 times two measured ones, which traps may lower. Models of films' anneals and transistors' drift that were built on like calculations have missed their tests against measurements.", "cell": {"name": "cell 4", "atoms": "In18 Ga36 Zn18 O99", "side_Å": 12.97, "film's_density_g/cm³": 5.66, "defects_per_cm³": "5e+20"}, "search": "444 relaxations and 360 tried hops gave 316 minima and 262 saddles that were kept. Of those, 2 sites and 5 tops were converged at 540 eV and kept, which in r²SCAN at 300 °C have 100% of the defect's time and 98% of the resistance. The main ones are given.", "lowest_sites": [{"site": "O 143 (InGa2)", "hydrogen": [{"nearest_O_Å": 0.977, "next_O_Å": 1.76, "between_those_O_Å": 2.7, "nearest_O's_metals": "Ga at 1.94 Å (5 O), In at 2.13 Å (6 O)", "Bader_charge_e": 0.6}], "film's_change": {"furthest_move": "O by 1.29 Å", "move_over_0.5_Å": "2 O, 1 Ga and 2 Zn", "bonds_broken": "2 Ga–O and 2 Zn–O", "bonds_made": "1 In–O, 2 Ga–O and 1 Zn–O"}, "over_the_lowest_eV": {"r²SCAN": 0.0, "HSE06": 0.0, "DD-PBE0": 0.0, "HISS": 0.0, "HSE06, relaxed": 0.0}, "share_of_the_defect's_time_in_r²SCAN": {"100 °C": "98%", "400 °C": "82%"}}, {"site": "O 143 (InGa2)", "hydrogen": [{"nearest_O_Å": 0.967, "next_O_Å": 2.04, "between_those_O_Å": 2.92, "nearest_O's_metals": "Ga at 1.93 Å (5 O), In at 2.13 Å (6 O)", "Bader_charge_e": 0.58}], "film's_change": {"furthest_move": "O by 1.23 Å", "move_over_0.5_Å": "2 O, 1 Ga and 2 Zn", "bonds_broken": "2 Ga–O and 2 Zn–O", "bonds_made": "1 In–O, 2 Ga–O and 1 Zn–O"}, "over_the_lowest_eV": {"r²SCAN": 0.16, "HSE06": 0.15, "DD-PBE0": 0.15, "HISS": 0.12, "HSE06, relaxed": 0.15}, "share_of_the_defect's_time_in_r²SCAN": {"100 °C": "2%", "400 °C": "17%"}}], "lowest_way_across_in_r²SCAN": {"steps": 10, "sites": "O 83 (InGa2), O 73 (In2GaZn), O 143 (InGa2), O 126 (InGa2), O 138 (Ga2Zn), O 158 (InGaZn), O 107 (In3Ga), O 83 (InGa2)"}, "limiting_steps": [{"step": "the proton moves to another O", "top": "a saddle", "sites": ["In3Ga", "InGa2"], "H_moves_Å": 3.28, "film's_change": {"furthest_move": "O by 1.03 Å", "move_over_0.5_Å": "6 O, 1 Ga and 1 Zn", "bonds_broken": "1 Ga–O", "bonds_made": "1 In–O, 2 Ga–O and 1 Zn–O"}, "hydrogen": [{"nearest_O_Å": 1.146, "next_O_Å": 1.25, "between_those_O_Å": 2.28, "nearest_O's_metals": "Ga at 1.92 Å (5 O), In at 2.20 Å (5 O), In at 2.32 Å (6 O)", "Bader_charge_e": 0.62}], "atoms_within_3.5_Å_of_the_moving_H_xyz": "H 0.00 0.00 0.00; O 0.99 -0.08 0.58; O -1.13 -0.51 -0.16; Ga 0.12 -1.50 1.52; In -0.10 -1.98 -1.43; In 0.66 1.97 1.33; O 1.12 2.58 -0.55; Ga -2.94 -0.29 -0.16; O -0.03 -3.00 0.42; O -1.24 1.97 2.12; O -0.66 -0.73 -2.99; In 3.10 -0.56 1.39; O 1.68 -1.54 2.62; O -1.18 -1.70 2.80", "imaginary_wavenumber_cm⁻¹": 688, "over_the_lowest_site_eV": {"r²SCAN": 1.56, "HSE06": 1.49, "DD-PBE0": 1.47, "HISS": 1.35, "HSE06, relaxed": 1.49}, "prefactor_from_r²SCAN's_lowest_site_THz": {"100 °C": 120.0, "200 °C": 75.0, "300 °C": 54.0, "400 °C": 42.0}, "share_of_the_network's_resistance_in_r²SCAN": {"100 °C": "99%", "400 °C": "90%"}, "sets_the_barrier_in": ["r²SCAN", "HSE06", "DD-PBE0", "HSE06, relaxed"]}, {"step": "the proton moves to another O", "top": "a saddle", "sites": ["In3Ga", "InGaZn"], "H_moves_Å": 1.89, "film's_change": {"furthest_move": "O by 0.71 Å", "move_over_0.5_Å": "4 O and 1 Zn", "bonds_made": "1 In–O, 2 Ga–O and 1 Zn–O"}, "hydrogen": [{"nearest_O_Å": 1.205, "next_O_Å": 1.29, "between_those_O_Å": 2.41, "nearest_O's_metals": "Ga at 1.82 Å (4 O), Zn at 2.16 Å (5 O), In at 2.25 Å (6 O)", "Bader_charge_e": 0.62}], "atoms_within_3.5_Å_of_the_moving_H_xyz": "H 0.00 0.00 0.00; O 1.15 0.03 0.36; O -1.20 -0.44 0.14; In 0.05 -1.55 1.54; Ga 1.88 1.49 1.17; O 0.83 -2.66 -0.20; Zn 2.57 -1.38 -0.46; O -2.07 2.03 -0.64; O 0.71 1.72 -2.33; In -2.47 1.21 1.18; O -1.07 0.83 2.68; O 0.74 2.92 0.72; In -2.49 -1.62 -1.03; In -0.32 3.12 -1.14", "imaginary_wavenumber_cm⁻¹": 1177, "over_the_lowest_site_eV": {"r²SCAN": 1.52, "HSE06": 1.49, "DD-PBE0": 1.5, "HISS": 1.47, "HSE06, relaxed": 1.49}, "prefactor_from_r²SCAN's_lowest_site_THz": {"100 °C": 3800.0, "200 °C": 1300.0, "300 °C": 690.0, "400 °C": 460.0}, "share_of_the_network's_resistance_in_r²SCAN": {"100 °C": "1%", "400 °C": "3%"}}, {"step": "the proton turns on its O", "top": "a saddle", "sites": ["Ga2Zn"], "H_moves_Å": 2.33, "film's_change": {"furthest_move": "O by 0.44 Å"}, "hydrogen": [{"nearest_O_Å": 0.966, "next_O_Å": 2.03, "between_those_O_Å": 2.63, "nearest_O's_metals": "Ga at 1.99 Å (5 O), Zn at 2.00 Å (4 O)", "Bader_charge_e": 0.57}], "atoms_within_3.5_Å_of_the_moving_H_xyz": "H 0.00 0.00 0.00; O 0.42 -0.87 -0.02; O -1.86 0.16 0.79; Ga 1.54 1.31 0.13; O 0.02 1.70 -1.20; Ga -1.38 -1.63 0.37; O 0.58 1.59 1.68; Zn 1.80 -1.68 1.18; In -2.12 1.64 -0.81; O 2.64 0.08 1.34; O -0.98 -2.53 -1.27; O 2.68 0.86 -1.23; In -1.30 1.50 2.51; O -0.72 -2.64 1.78; Zn -1.75 -1.16 -2.58", "imaginary_wavenumber_cm⁻¹": 526, "over_the_lowest_site_eV": {"r²SCAN": 1.74, "HSE06": 1.67, "DD-PBE0": 1.65, "HISS": 1.58, "HSE06, relaxed": 1.67}, "prefactor_from_r²SCAN's_lowest_site_THz": {"100 °C": 13.0, "200 °C": 14.0, "300 °C": 14.0, "400 °C": 15.0}, "share_of_the_network's_resistance_in_r²SCAN": {"100 °C": "0%", "400 °C": "2%"}}, {"step": "the proton moves to another O", "top": "a saddle", "sites": ["InGa2", "In2GaZn"], "H_moves_Å": 1.73, "film's_change": {"furthest_move": "O by 0.96 Å", "move_over_0.5_Å": "4 O and 1 Zn", "bonds_broken": "2 Ga–O and 1 Zn–O", "bonds_made": "1 Ga–O"}, "hydrogen": [{"nearest_O_Å": 1.142, "next_O_Å": 1.31, "between_those_O_Å": 2.39, "nearest_O's_metals": "Zn at 2.05 Å (4 O), In at 2.17 Å (6 O), In at 2.26 Å (6 O)", "Bader_charge_e": 0.61}], "atoms_within_3.5_Å_of_the_moving_H_xyz": "H 0.00 0.00 0.00; O 0.42 -0.46 -0.96; O -0.10 0.11 1.30; In 1.30 -1.57 0.68; Zn 0.74 1.37 -1.81; Ga -1.85 -0.15 1.68; O -0.11 2.69 -0.72; In -0.86 -1.98 -2.04; O -2.43 -0.66 -1.59; O -3.01 0.68 0.56; In -2.08 2.42 -0.21; O -0.11 -3.22 -0.42; O 2.23 -0.43 2.36; O -2.01 -2.01 1.73; Ga 2.41 -1.03 -2.10; O 2.58 0.80 -2.06", "imaginary_wavenumber_cm⁻¹": 628, "over_the_lowest_site_eV": {"r²SCAN": 1.37, "HSE06": 1.42, "DD-PBE0": 1.43, "HISS": 1.38, "HSE06, relaxed": 1.42}, "prefactor_from_r²SCAN's_lowest_site_THz": {"100 °C": 440.0, "200 °C": 230.0, "300 °C": 150.0, "400 °C": 110.0}, "share_of_the_network's_resistance_in_r²SCAN": {"100 °C": "0%", "400 °C": "1%"}, "sets_the_barrier_in": ["HISS"]}], "long-range_barrier_eV": {"r²SCAN": 1.56, "HSE06": 1.49, "DD-PBE0": 1.47, "HISS": 1.38, "HSE06, relaxed": 1.49}, "its_range_across_methods": {"eV": 0.17, "percent_of_their_mean": 12}, "that_barrier_plus_the_lowest_site's_formation_energy_eV": {"r²SCAN": 0.2, "HSE06": 0.38, "DD-PBE0": 0.81, "HISS": 0.73, "HSE06, relaxed": 0.41}, "level_(+1/−1)_between_the_lowest_forms,_with_H⁻_alone_at_−1,_from_the_conduction_edge_eV": {"r²SCAN": 1.09, "HSE06": 0.91, "DD-PBE0": 0.45, "HISS": 0.47, "HSE06, relaxed": 0.88}, "that_level_with_the_lower_of_H⁻_and_a_hydroxyl_beside_two_trapped_electrons_eV": {"r²SCAN": 0.93, "HSE06": 0.71, "DD-PBE0": 0.26, "HISS": 0.33, "HSE06, relaxed": 0.67}, "methods_agree_on_that_one's_sign": true, "diffusivity": {"100 °C": {"log10_of_D_in_cm²/s": {"r²SCAN": -21.2, "HSE06": -20.3, "DD-PBE0": -20.1, "HISS": -18.8, "HSE06, relaxed": -20.3}, "range_in_decades": 2.4, "log10_of_D_at_the_edge": "the same", "proton's_over_deuteron's_in_r²SCAN": 3.9}, "200 °C": {"log10_of_D_in_cm²/s": {"r²SCAN": -17.0, "HSE06": -16.3, "DD-PBE0": -16.2, "HISS": -15.2, "HSE06, relaxed": -16.3}, "range_in_decades": 1.8, "log10_of_D_at_the_edge": "the same", "proton's_over_deuteron's_in_r²SCAN": 3.0}, "300 °C": {"log10_of_D_in_cm²/s": {"r²SCAN": -14.3, "HSE06": -13.8, "DD-PBE0": -13.6, "HISS": -12.8, "HSE06, relaxed": -13.8}, "range_in_decades": 1.4, "log10_of_D_at_the_edge": "the same", "proton's_over_deuteron's_in_r²SCAN": 2.5}, "400 °C": {"log10_of_D_in_cm²/s": {"r²SCAN": -12.4, "HSE06": -12.0, "DD-PBE0": -11.9, "HISS": -11.2, "HSE06, relaxed": -12.0}, "range_in_decades": 1.2, "log10_of_D_at_the_edge": "the same", "proton's_over_deuteron's_in_r²SCAN": 2.2}}, "Arrhenius_fit_of_D": {"activation_energy_eV": {"r²SCAN": 1.46, "HSE06": 1.39, "DD-PBE0": 1.37, "HISS": 1.27, "HSE06, relaxed": 1.39}, "log10_of_D0_in_cm²/s": {"r²SCAN": -1.4, "HSE06": -1.5, "DD-PBE0": -1.6, "HISS": -1.7, "HSE06, relaxed": -1.5}}, "notes": ["The defect was undone at 37 minima of charge +1, and the film gained under 0.05 eV at each."], "run_times": ["rough r²SCAN relaxations of a search, in our DFT code, 2 runs (171 atoms): 9 to 10 s each on one H100.", "rough r²SCAN searches for saddles, from guesses or nudged elastic bands, with their descents, in our DFT code, 117 runs (172 atoms): 31 to 126 s each on one H200.", "rough r²SCAN relaxations of a search, in our DFT code, 41 runs (171 atoms): 7 to 18 s each on one H200.", "rough r²SCAN searches for saddles, from guesses or nudged elastic bands, with their descents, in our DFT code, 3 runs (172 atoms): 34 to 90 s each on one H100.", "r²SCAN relaxation and single point, in our DFT code, 2 runs (172 atoms): 16 to 17 s each on one H200.", "single points in HSE06, DD-PBE0, HISS, with the search for lower states, in our DFT code, 6 runs (172 atoms): 38 to 51 s each on one H200.", "HSE06 relaxation and single point, in our DFT code, 2 runs (172 atoms): 23 to 26 s each on one H200.", "the whole cell's rough r²SCAN force constants, by finite differences, in our DFT code, 7 runs (172 atoms): 131 to 224 s each on one H200.", "r²SCAN saddle search and single point, in our DFT code, 5 runs (172 atoms): 17 to 18 s each on one H200.", "single points in HSE06, DD-PBE0, HISS, with the search for lower states, in our DFT code (172 atoms): 50 s on one H100.", "HSE06 saddle search and single point, in our DFT code, 5 runs (172 atoms): 30 to 64 s each on one H200.", "the molecule H₂ in each method, in our DFT code (2 atoms): 43 s on one H200."]}